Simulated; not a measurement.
{"fragment": "SiHN(CH3)2", "formula": "SiC2H7N", "face": "PtSi(011)", "about": "Part of a network of reactions for the thermal atomic layer deposition of PtSi on itself. The slab was cut from the crystal at rev-vdW-DF2's lattice (a = 5.657, b = 3.626, c = 5.967 Å), and is 8.2 Å thick, with its lowest 50% of atoms held and Si outermost. In rev-vdW-DF2 it had the lowest surface energy of 37 endings of 9 low-index faces that aren't polar, each in its smallest cell, at chemical potentials midway between those of the film's equilibria with its two neighbouring solids. In rev-vdW-DF2's tests of this slab with Cl, CO and an adatom, a finer k-mesh than the energies' moved an energy of adsorption by up to 0.02 eV (1.4%), and more held layers by 0.11 eV (9.7%), where the percentages are of those energies' mean size.", "method": "Plane-wave PAW DFT. rev-vdW-DF2 made the structures and vibrations, from starts that learned potentials proposed, and r²SCAN+rVV10, optB88-vdW and RPBE are single points on those structures. optB88-vdW is close kin to rev-vdW-DF2, so their agreement shows little, and RPBE has no dispersion, so it binds large fragments too weakly. A star marks what is adsorbed. Each fragment is alone in its cell on a clean face, where a film that grows is crowded and rough. Energies are electronic, with no zero-point energy unless they say so. The slab is Pt48Si48, with its lowest 48 atoms held, in a cell of 1.58 nm² by 25 Å, with a dipole correction. Its k-mesh is 2×2 shifted for structures and 2×2 shifted for energies, which are extrapolated from a Gaussian smearing of 0.2 eV. Each energy had a search for lower electronic states. rev-vdW-DF2's also tested for a magnet, and the other methods have spin only where it found one. Free molecules and solids were relaxed in rev-vdW-DF2 too, in cells and meshes of their own, and each method has one cutoff for them and the slab. Atoms count as bonded within 1.22 times the sum of their covalent radii plus 0.1 Å, and hollows of different stacking aren't told apart. Wavenumbers are with the slab held still, so by the reduced mass the stretch of a bond to one of its atoms is too low, by up to about half where that atom is much the lighter.", "search": "The learned potential PET-MAD relaxed 112 starts, which were made by docking it at random sites. It then tried 64 changes to the lowest. Another learned potential relaxed 144 more starts. DFT relaxed 4 of the proposed structures.", "known_errors": ["Against 9 binding energies of H, O and small molecules on Ru, Rh and Ir, derived from measurements, the mean absolute error was 0.33 eV (29% of the mean size) in rev-vdW-DF2, 0.49 (43%) in r²SCAN+rVV10, 0.33 (29%) in optB88-vdW and 0.29 (25%) in RPBE. In rev-vdW-DF2, all of them were too strong. RPBE's error is mostly that of NH₃ and two alkanes, which it binds too weakly or not at all. In rev-vdW-DF2, 7 differences between them of over 0.2 eV (0.61 on average) were 25% off, and 100% had the right sign. So rev-vdW-DF2 missed our pass mark (0.2 eV and 25%, with differences under 50% off and 85% right in sign). Trends between faces are barely tested. No measured case had a halogen, a precursor or a large ligand, or was on Mo or a compound.", "A random 75 early fragments were searched again, about three times as hard and from another seed. In rev-vdW-DF2 that found a state over 0.1 eV lower (3% of a mean formation energy) in 6 of them, by at most 0.8 eV. The larger ones among them had had about 50 to 65 starts on PET-MAD, where later ones have 112."], "first_starts_that_became_something_else_on_PET-MAD": {"SiN(CH3)2* + H*": 8}, "formation_energy_eV": {"reaction": "2 CH4(g) + NH3(g) + SiH4(g) → SiHN(CH3)2* + 4 H2(g)", "rev-vdW-DF2": 0.11, "r²SCAN+rVV10": 0.08, "optB88-vdW": 0.16, "RPBE": 1.55, "range": "1.47 eV, 309% of their mean size (0.08 eV without RPBE)", "signs": "agree"}, "in_rev-vdW-DF2": {"bonded": "N to 1 Si; Si to 1 Pt and 2 Si", "bonds_to_the_slab_Å": {"N5–Si(s)": [1.93], "Si10–Si(s)": [2.31, 2.79], "Si10–Pt(s)": [2.38]}, "own_bonds_Å": {"C1–N5": 1.49, "N5–C6": 1.49, "N5–Si10": 1.92, "Si10–H11": 1.5}, "bader_charge_e": 0.1, "bader_charges_e": {"C1": 0.27, "N5": -1.51, "C6": 0.27, "Si10": 1.47}, "work_function_eV": {"clean": 5.07, "with_it": 4.23}, "d_band_centre_of_the_bonded_atoms_when_clean_eV": -3.52, "largest_move_of_a_slab_atom_Å": 0.17, "poses_and_their_eV_above_it_on_the_structures_mesh": [["N to 1 Si; Si to 1 Pt and 2 Si", 0.0], ["N to 1 Si; Si to 2 Pt and 1 Si", 0.02], ["N to 1 Si; Si to 1 Pt and 2 Si", 0.09], ["N to 1 Si; Si to 1 Pt and 2 Si", 0.16]], "structure_Å": "C1 0.00 0.00 2.36; H2 0.17 -1.09 2.41; H3 -0.01 0.43 3.37; H4 0.80 0.45 1.76; N5 -1.31 0.26 1.70; C6 -2.41 -0.38 2.50; H7 -2.40 0.03 3.52; H8 -2.25 -1.47 2.53; H9 -3.38 -0.17 2.03; Si10 -1.77 2.08 1.33; H11 -2.50 2.51 2.56; Si(s) -1.40 -0.25 -0.16; Pt(s) -2.33 1.84 -0.98; Si(s) -0.14 3.06 0.02"}, "run_times": ["a search for a fragment's poses with the learned potential PET-MAD (107 atoms): 664 s on 16 vCPUs (Intel Xeon).", "relaxations with a learned potential, and not DFT (107 atoms): 25 s on one shared H100.", "rev-vdW-DF2 relaxation of a slab, 5 runs (96 to 107 atoms): 43 to 565 s each on 16 vCPUs (AMD EPYC, Intel Xeon).", "rev-vdW-DF2 single point on a slab, with a search for lower electronic states, 4 runs (96 to 107 atoms): 25 to 528 s each on 16 vCPUs (AMD EPYC, Intel Xeon).", "r²SCAN+rVV10 single point on a slab, with a search for lower electronic states, 2 runs (96 to 107 atoms): 137 to 387 s each on 16 vCPUs (AMD EPYC, Intel Xeon).", "optB88-vdW single point on a slab, with a search for lower electronic states, 2 runs (96 to 107 atoms): 42 to 91 s each on 16 vCPUs (AMD EPYC).", "RPBE single point on a slab, with a search for lower electronic states, 2 runs (96 to 107 atoms): 25 to 32 s each on 16 vCPUs (AMD EPYC).", "rev-vdW-DF2 force constants of an adsorbate by finite differences in the DFT code, 2 runs (107 atoms): 593 to 881 s each on 16 vCPUs (AMD EPYC)."]}